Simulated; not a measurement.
{"formula": "KMnThSe4", "space_group": "P2_1/m", "property": "orbital make-up of the electronic states", "method": {"name": "r²SCAN+rVV10, with Löwdin's projections of the states", "program": "our DFT code", "known_error": "In our tests on 61 crystals, our DFT code and VASP agreed within 0.05 eV on a centre and 1 point on a share nine times in ten, but another choice of orbitals often changes a share by 10 to 60% of itself, and typically moves a centre by 0.1 eV, or by 0.3 for an early metal's d and 0.7 for a metal's p."}, "notes": ["Our DFT code projects the states on free atoms' orbitals, made orthogonal by Löwdin's method, and our own script averages over energy, so counts and shares are approximate.", "A shell's centre is the mean energy of the middle 80% of its filled states, over all its element's atoms, and its marks are the means around their 10% and 90% points. Its count includes its share of the bonds, so a formally empty shell has one too.", "Energies are from the valence-band top, and states are counted down to −12 eV, or −17 for K 3p, Th 6d and Se 4p. A shell may have gaps between its marks, so its centre is a mean and needn't be a level. Weight in a distant band can pull a mark far out, and the centre too.", "The shares of the highest filled and the lowest empty state are means over any states that are degenerate with them. Those within 0.3 eV can differ, since a flatter band nearby can outweigh that state.", "In reality the 5f states of Th are much changed by spin–orbit coupling and by correlation, which are left out, so their figures are only a rough guide.", "The rest of the states lies in shells that aren't named, such as most elements' outer s, or in no orbital, as between the atoms. Most metals' empty p shells aren't projected on, so their neighbours' counts and shares take in part of that weight.", "The d shell of Th is wide enough to take in part of the neighbours' states, so its weight in the filled states can be too high.", "The f shell of Th is empty in the free atom, so its count is mixed in from other states, and its weight in the filled states depends much on the projection.", "r²SCAN puts the empty f levels of Th too low, so their share of the lowest empty states can be too high.", "These states are calculated without spin–orbit coupling, which would split Se 4p, Th 5f and Th 6d.", "The remaining notes are on the crystal's structure and ground state.", "Without a U, the gap in r²SCAN+rVV10 of a compound with moments on an open d shell can be several times too narrow.", "r²SCAN+rVV10 can choose the wrong magnetic order, or give one to a crystal that really has none."], "caution": "The crystal's structure or ground state is in some doubt; see the notes after the results.", "structure": {"cell": {"a": 7.211, "b": 6.079, "c": 9.227, "beta": 108.63}, "sites": [["K", "2e", 0.2371, 0.25, 0.4437], ["Mn", "2e", 0.7357, 0.25, 0.8085], ["Th", "2e", 0.2372, 0.25, 0.9367], ["Se", "2e", 0.9261, 0.25, 0.0847], ["Se", "2e", 0.9381, 0.25, 0.6454], ["Se", "4f", 0.4744, 0.5146, 0.782]], "relaxed_in": "r²SCAN+rVV10", "starting_structure": "a calculated one from the Alexandria database"}, "values": {"filled_shells": {"K 3p": {"electrons_per_atom": 6.0, "centre_eV": -13.54, "lower_mark_eV": -13.7, "upper_mark_eV": -13.3}, "Mn 3d": {"electrons_per_atom": 5.4, "centre_eV": -2.84, "lower_mark_eV": -4.1, "upper_mark_eV": -0.8}, "Th 6d": {"electrons_per_atom": 2.3, "centre_eV": null, "lower_mark_eV": null, "upper_mark_eV": -1.2}, "Th 5f": {"electrons_per_atom": 0.6, "centre_eV": -1.61, "lower_mark_eV": -3.5, "upper_mark_eV": -0.4}, "Se 4p": {"electrons_per_atom": 4.6, "centre_eV": -2.41, "lower_mark_eV": -4.3, "upper_mark_eV": -0.8}}, "shares_within_0.3_eV_of_the_valence_band_top_percent": {"Se 4p": 68, "Mn 3d": 18, "Th 5f": 5, "Th 6d": 3, "the rest": 5}, "shares_within_0.3_eV_of_the_conduction_band_bottom_percent": {"Se 4p": 64, "Mn 3d": 18, "Th 5f": 9, "Th 6d": 4, "the rest": 6}, "shares_of_the_highest_filled_state_percent": {"Se 4p": 69, "Mn 3d": 15, "Th 5f": 6, "Th 6d": 4, "the rest": 6}, "shares_of_the_lowest_empty_state_percent": {"Se 4p": 65, "Mn 3d": 17, "Th 5f": 8, "Th 6d": 4, "the rest": 7}}, "ground_state": {"method": "r²SCAN+rVV10", "program": "our DFT code", "energy_above_hull_meV_per_atom": 77, "magnetic_order": "antiferromagnetic"}, "notes_on_the_results": {"notes": ["Part of Th 6d lies far down, among the s bands, which pull its lower mark down to −12.0 eV, and can pull its centre too, which comes out at −3.72 eV, so neither is given as a value.", "The highest energy at which K 3p holds most of the states is −13.33 eV, with no empty range between that and the next filled states.", "The remaining notes are on the crystal's structure and ground state.", "In its magnetic order, a distortion shifts atoms by up to 0.01 Å, which is averaged out in the structure that is given."]}, "run_times": {"this_property": ["Our DFT code, r²SCAN+rVV10 single point with density of states (28 atoms, 60 k-points, 336-point k-mesh for the density of states, spin-polarised): 12 min on 16 vCPUs (Intel Xeon)."]}}